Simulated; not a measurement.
{"formula": "CeEuNi2Sn4", "space_group": "Amm2", "property": "relaxed structure and formation energy", "method": {"name": "r²SCAN", "program": "dft", "known_error": "On alloys and other crystals with few anions or none in our tests, it missed measured formation enthalpies by 0.05 eV per atom and volumes by 1.5% on average. Its competing phases and elements may have used any of our builds. Put on one zero, their energies agreed within 0.13 meV per atom in nine of ten, but about one magnetic run in fifty ended in another state."}, "notes": ["A learned potential took the relaxation's first steps, and DFT finished it. No distortion of lower symmetry was looked for, except any that an order of spins or orbitals brings, so the crystal may be unstable against one.", "The values with spin–orbit coupling rest on a further run, with no atom moved and the spins started along c. All the others leave it out.", "The hull is built from a list of measured and predicted phases of these elements, in the same method. Most of those were relaxed by a learned potential and then loosely by DFT, which in a few left the potential's cell as it was.", "In our tests the cohesive energies of 22 transition metals missed by 0.4 eV per atom on average, and a compound carries its elements' errors in proportion.", "The states at the Fermi level are averaged over about 0.1 eV.", "A label such as Ni1 counts that element's sites, in the structure's order.", "Our list of phases has no other structure of this formula, so none was compared.", "r²SCAN can give a metal moments that are too large, or that the real one lacks, and can choose the wrong order.", "The moment on Ce is the spin alone, without the orbital moment, which opposes the spin and is usually larger."], "caution": "Some of these results are doubtful; see the notes after them.", "structure": {"cell": {"a": 4.508, "b": 4.496, "c": 18.344}, "sites": [["Ce", "2a", 0, 0, 0], ["Eu", "2b", 0.5, 0, 0.2209], ["Ni", "2a", 0, 0, 0.7943], ["Ni", "2b", 0.5, 0, 0.431], ["Sn", "2a", 0, 0, 0.3619], ["Sn", "2a", 0, 0, 0.6592], ["Sn", "2b", 0.5, 0, 0.5653], ["Sn", "2b", 0.5, 0, 0.861]], "relaxed_in": "r²SCAN", "before_relaxation": {"source": "a calculated one from the Open Quantum Materials Database", "space_group": "Amm2", "cell": {"a": 4.541, "b": 4.505, "c": 18.457}, "sites": [["Ce", "2a", 0, 0, 0], ["Eu", "2b", 0.5, 0, 0.2194], ["Ni", "2a", 0, 0, 0.7919], ["Ni", "2b", 0.5, 0, 0.43], ["Sn", "2a", 0, 0, 0.3599], ["Sn", "2a", 0, 0, 0.6576], ["Sn", "2b", 0.5, 0, 0.5646], ["Sn", "2b", 0.5, 0, 0.8586]]}}, "values": {"formation_energy_eV_per_atom": -0.596, "energy_above_hull_meV_per_atom": 1, "cohesive_energy_eV_per_atom": 4.16, "band_gap_eV": 0.0, "states_at_fermi_level_per_eV_per_atom": 0.6, "unenhanced_sommerfeld_coefficient_mJ_per_K2_per_mol_of_atoms": 1.41, "density_g_per_cm3": 7.9, "volume_Å3_per_atom": 23.24, "magnetic_order": "antiferromagnetic", "kind_of_order_is_decided_in_this_method": false, "net_moment_μB_per_formula_unit": 0.0, "formation_energy_with_spin_orbit_eV_per_atom": -0.6, "band_gap_with_spin_orbit_eV": 0.0, "states_at_fermi_level_with_spin_orbit_per_eV_per_atom": 0.67, "dimensions_of_bonding": 3, "is_polar": true, "nearest_neighbours_Å": {"Ni–Sn": 2.46, "Eu–Sn": 3.38, "Ce–Sn": 3.39}, "neighbours": {"Ce": "10 Sn (2 at 3.39, 6 at 3.40 and 2 at 3.69 Å) and 4 Ni at 3.43 Å", "Eu": "10 Sn at 3.38 to 3.63 Å and 4 Ni at 3.46 Å", "Ni1": "5 Sn (1 at 2.48 and 4 at 2.57 Å) and 4 Eu at 3.46 Å", "Ni2": "5 Sn (1 at 2.46 and 4 at 2.59 Å) and 4 Ce at 3.43 Å", "Sn1 and Sn4": "4 Ni at 2.57 to 2.59 Å, 4 Sn at 3.18 Å, 2 Ce at 3.39 to 3.40 Å and 2 Eu at 3.41 to 3.43 Å [distorted cuboctahedron]", "Sn2": "1 Ni at 2.48 Å, 2 Sn at 2.84 Å, 4 Eu at 3.38 Å and 2 Ce at 3.69 Å", "Sn3": "1 Ni at 2.46 Å, 2 Sn at 2.84 Å, 4 Ce at 3.40 Å and 2 Eu at 3.63 Å"}, "lowest_mixture_of_other_formulas": [{"formula": "CeNiSn2", "space_group": "Cmcm", "share_of_atoms": 0.5, "formation_energy_eV_per_atom": -0.63, "structure_is_from": "the Materials Project"}, {"formula": "EuNiSn2", "space_group": "Cmcm", "share_of_atoms": 0.5, "formation_energy_eV_per_atom": -0.564, "structure_is_by_analogy": true}], "energy_above_that_mixture_meV_per_atom": 1}, "notes_on_the_results": {"notes": ["The formation energy is relative to fcc Ce, distorted bcc Eu (antiferromagnetic in r²SCAN), ferromagnetic fcc Ni and grey Sn.", "r²SCAN leaves the 4f electron of trivalent Ce at the Fermi level, which can make an insulator a metal. So a metal's formation energy can be about 0.1 eV too high for each Sn atom, as our fit to measured intermetallics also finds, with a wide scatter. That changes its energy above the hull only where elemental Sn is a competing phase.", "The magnetic order is undecided, since the lowest states are too close to rank with confidence."]}, "run_times": {"relaxation_and_ground_state": ["The learned potential PET-OMat, first guess at the structure, which DFT may not use (8 atoms): 13 s on 4 vCPUs (AMD EPYC).", "r²SCAN single point, 4 runs (8 atoms, spin-polarised): from 1.8 min (160 k-points, light settings) to 3.0 min (48 k-points) on 4 vCPUs (AMD EPYC), summing to 9.9 min.", "r²SCAN single point, 6 runs (spin-polarised): from 51 s to 4.9 min (both of those: 16 atoms, 80 k-points, light settings) on 16 vCPUs (AMD EPYC), summing to 12 min.", "r²SCAN single point (16 atoms, 252 k-points, spin-polarised): 6.9 min on 32 vCPUs (AMD EPYC).", "r²SCAN relaxation (8 atoms, 216 k-points, spin-polarised, 5 steps): 76 s on 16 vCPUs (AMD EPYC).", "r²SCAN single point, 4 runs (16 atoms, spin-polarised): from 49 s (144 k-points, light settings) to 2.4 min (252 k-points) on 16 vCPUs (AMD EPYC), summing to 5.9 min.", "r²SCAN relaxation, 2 runs (16 atoms, 252 k-points, spin-polarised, 5 steps): 2.6 to 5.5 min each on 16 vCPUs (AMD EPYC).", "r²SCAN single point with band energies (16 atoms, 252 k-points, bands at 370 k-points, spin-polarised): 3.9 min on 16 vCPUs (AMD EPYC).", "r²SCAN single point with density of states (16 atoms, 60 k-points, 480-point k-mesh for the density of states, spin-polarised): 95 s on 16 vCPUs (AMD EPYC).", "r²SCAN+SOC single point with density of states (16 atoms, 60 k-points, 480-point k-mesh for the density of states): 6.3 min on 16 vCPUs (AMD EPYC).", "Together these used 15 vCPU-hours."]}}